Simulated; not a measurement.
{"material": "amorphous Hf₀.₉Ca₀.₁O₁.₉ on 4H-SiC", "family": "amorphous insulators on GaN and silicon carbide", "design": {"channel": "4H-SiC", "host": "Hf", "guest": "Ca", "share": 0.1, "nitrogen": 0}, "what": "one periodic stack of amorphous Hf₀.₉Ca₀.₁O₁.₉ and 4H-SiC(0001), with two interfaces", "formula": "Ca3Hf29C120H24O73Si120", "method": "Quenched from the melt with the learned potential PET-MAD, and partly relaxed in r²SCAN with the channel's inner planes held. The barriers use this stack's line-up, HSE06 edges for the channel, and dielectric-dependent PBE0 edges for the vibrating glass. The channel is two mirrored halves, whose backs are capped with hydrogen and face each other across a gap.", "check_against_measurements": {"summary": "Barriers for holes were compared with 18 photoemission values from three groups, mostly of simple oxides on GaN. A change of insulator within one group's values was 0.63 eV off, against 1.03 eV for predicting no change, but among the metal oxides alone it was hardly better than predicting no change. Barriers for electrons failed the same check (1.6 eV off, no better than no change), and oxynitrides, the interface's own dipole and the other properties are unchecked.", "properties": {"barrier for holes": {"bar": "missed, with an error in a change of 0.63 eV, where 0.5 was allowed and predicting no change gives 1.03", "least_change_taken_as_resolved": "0.65 eV"}}, "failed": {"barrier for electrons": "an error in a change of 1.63 eV, against a bar of 0.50 and 1.60 for predicting no change"}}, "known_limit": "Against 12 measured cases on GaN and SiC, ten of this method's conduction edges were within about 0.8 eV, as often high as low. MgO's was about 3 eV too low, and that of an oxide of Al and Ti 1.5 eV too high. So a change in the barrier for electrons between insulators was no better than predicting none.", "caveats": ["By our own rule, a cell is partly crystallised if its cations' strongest Bragg peak is over half a perfect crystal's. Glassy ones have 0.15 to 0.4 of it, and some lie between.", "The hybrid's gaps of these glasses can miss those of real films by about 2 eV either way. Silica's is 9.9 eV against a measured 8.9 (Afanas'ev and Stesmans, 2000), and MgO's barriers on GaN are 2.3 eV for holes and 0.1 for electrons, against a measured 1.2 and 2.8 (Supardan and colleagues, 2019)."], "against_photoemission": "This very pair wasn't compared. In the check's HfO₂ on 4H-SiC, the insulator's conduction edge over the channel's valence edge is 0.23 eV above one group's measured value, and the barrier for holes is 0.57 eV above one group's measured value. This design may miss by another amount.", "quench_ps": 13.8, "partly_crystallised": false, "strongest_bragg_peak_of_the_cations": 0.293, "barriers_ev": {"electrons": 1.594, "holes": 1.505}, "r2scan_gap_at_one_k_point_ev": 2.02, "largest_force_left_ev_angstrom": 0.103, "structure_from_learned_potential": {"lattice_angstrom": [[9.228, 5.328, 0.0], [-9.228, 5.328, 0.0], [0.0, 0.0, 44.482]], "sites_fractional": [["Si", 0.0012, 0.5035, 0.6164], ["Si", 0.1642, 0.8307, 0.6174], ["Si", 0.9961, 0.001, 0.618], ["Si", 0.1656, 0.3345, 0.6162], ["Si", 0.33, 0.6619, 0.6131], ["Si", 0.3341, 0.1731, 0.6185], ["Si", 0.4999, 0.5033, 0.6153], ["Si", 0.6645, 0.8331, 0.6153], ["Si", 0.4954, 0.9948, 0.615], ["Si", 0.6623, 0.329, 0.6182], ["Si", 0.8306, 0.6673, 0.6164], ["Si", 0.8374, 0.1747, 0.6157], ["C", 0.1647, 0.6675, 0.6011], ["C", 0.3301, 0.0018, 0.6035], ["C", 0.1649, 0.1665, 0.6034], ["C", 0.3318, 0.4965, 0.6007], ["C", 0.4984, 0.8314, 0.6009], ["C", 0.5005, 0.3353, 0.6026], ["C", 0.6667, 0.6684, 0.6016], ["C", 0.8314, 0.0029, 0.6024], ["C", 0.6651, 0.1651, 0.6027], ["C", 0.8306, 0.4987, 0.6036], ["C", 0.9988, 0.8343, 0.6034], ["C", 0.002, 0.3384, 0.6017], ["Si", 0.1658, 0.6668, 0.5592], ["Si", 0.3322, 0.0005, 0.5602], ["Si", 0.1665, 0.1664, 0.5602], ["Si", 0.3329, 0.4987, 0.5589], ["Si", 0.5001, 0.8333, 0.5589], ["Si", 0.5001, 0.3334, 0.56], ["Si", 0.6669, 0.6669, 0.5593], ["Si", 0.8332, 0.0007, 0.5597], ["Si", 0.6663, 0.1665, 0.5598], ["Si", 0.8325, 0.4995, 0.5602], ["Si", 0.0001, 0.8338, 0.5602], ["Si", 0.0006, 0.3344, 0.5593], ["C", 0.1667, 0.5, 0.5454], ["C", 0.3333, 0.8333, 0.5454], ["C", 0.1667, 1.0, 0.5454], ["C", 0.3333, 0.3333, 0.5454], ["C", 0.5, 0.6667, 0.5454], ["C", 0.5, 0.1667, 0.5454], ["C", 0.6667, 0.5, 0.5454], ["C", 0.8333, 0.8333, 0.5454], ["C", 0.6667, 1.0, 0.5454], ["C", 0.8333, 0.3333, 0.5454], ["C", 0.0, 0.6667, 0.5454], ["C", 0.0, 0.1667, 0.5454], ["Si", 0.1667, 0.5, 0.5029], ["Si", 0.3333, 0.8333, 0.5029], ["Si", 0.1667, 1.0, 0.5029], ["Si", 0.3333, 0.3333, 0.5029], ["Si", 0.5, 0.6667, 0.5029], ["Si", 0.5, 0.1667, 0.5029], ["Si", 0.6667, 0.5, 0.5029], ["Si", 0.8333, 0.8333, 0.5029], ["Si", 0.6667, 1.0, 0.5029], ["Si", 0.8333, 0.3333, 0.5029], ["Si", 0.0, 0.6667, 0.5029], ["Si", 0.0, 0.1667, 0.5029], ["C", 0.1667, 0.6667, 0.4887], ["C", 0.3333, 0.0, 0.4887], ["C", 0.1667, 0.1667, 0.4887], ["C", 0.3333, 0.5, 0.4887], ["C", 0.5, 0.8333, 0.4887], ["C", 0.5, 0.3333, 0.4887], ["C", 0.6667, 0.6667, 0.4887], ["C", 0.8333, 0.0, 0.4887], ["C", 0.6667, 0.1667, 0.4887], ["C", 0.8333, 0.5, 0.4887], ["C", 0.0, 0.8333, 0.4887], ["C", 0.0, 0.3333, 0.4887], ["Si", 0.1667, 0.6667, 0.4462], ["Si", 0.3333, 0.0, 0.4462], ["Si", 0.1667, 0.1667, 0.4462], ["Si", 0.3333, 0.5, 0.4462], ["Si", 0.5, 0.8333, 0.4462], ["Si", 0.5, 0.3333, 0.4462], ["Si", 0.6667, 0.6667, 0.4462], ["Si", 0.8333, 0.0, 0.4462], ["Si", 0.6667, 0.1667, 0.4462], ["Si", 0.8333, 0.5, 0.4462], ["Si", 0.0, 0.8333, 0.4462], ["Si", 0.0, 0.3333, 0.4462], ["C", 1.0, 0.5, 0.4322], ["C", 0.1667, 0.8333, 0.4322], ["C", 0.0, 0.0, 0.4322], ["C", 0.1667, 0.3333, 0.4322], ["C", 0.3333, 0.6667, 0.4322], ["C", 0.3333, 0.1667, 0.4322], ["C", 0.5, 0.5, 0.4322], ["C", 0.6667, 0.8333, 0.4322], ["C", 0.5, 1.0, 0.4322], ["C", 0.6667, 0.3333, 0.4322], ["C", 0.8333, 0.6667, 0.4322], ["C", 0.8333, 0.1667, 0.4322], ["Si", 1.0, 0.5, 0.3897], ["Si", 0.1667, 0.8333, 0.3897], ["Si", 0.0, 0.0, 0.3897], ["Si", 0.1667, 0.3333, 0.3897], ["Si", 0.3333, 0.6667, 0.3897], ["Si", 0.3333, 0.1667, 0.3897], ["Si", 0.5, 0.5, 0.3897], ["Si", 0.6667, 0.8333, 0.3897], ["Si", 0.5, 1.0, 0.3897], ["Si", 0.6667, 0.3333, 0.3897], ["Si", 0.8333, 0.6667, 0.3897], ["Si", 0.8333, 0.1667, 0.3897], ["C", 0.1667, 0.6667, 0.3755], ["C", 0.3333, 0.0, 0.3755], ["C", 0.1667, 0.1667, 0.3755], ["C", 0.3333, 0.5, 0.3755], ["C", 0.5, 0.8333, 0.3755], ["C", 0.5, 0.3333, 0.3755], ["C", 0.6667, 0.6667, 0.3755], ["C", 0.8333, 0.0, 0.3755], ["C", 0.6667, 0.1667, 0.3755], ["C", 0.8333, 0.5, 0.3755], ["C", 0.0, 0.8333, 0.3755], ["C", 0.0, 0.3333, 0.3755], ["H", 0.1667, 0.6667, 0.3514], ["H", 0.3333, 0.0, 0.3514], ["H", 0.1667, 0.1667, 0.3514], ["H", 0.3333, 0.5, 0.3514], ["H", 0.5, 0.8333, 0.3514], ["H", 0.5, 0.3333, 0.3514], ["H", 0.6667, 0.6667, 0.3514], ["H", 0.8333, 0.0, 0.3514], ["H", 0.6667, 0.1667, 0.3514], ["H", 0.8333, 0.5, 0.3514], ["H", 0.0, 0.8333, 0.3514], ["H", 0.0, 0.3333, 0.3514], ["Si", 0.0048, 0.5074, 0.9976], ["Si", 0.1673, 0.8329, 0.9983], ["Si", 0.0009, 0.0021, 0.0013], ["Si", 0.166, 0.3297, 0.9977], ["Si", 0.3319, 0.6678, 0.9995], ["Si", 0.3349, 0.1702, 0.0001], ["Si", 0.5012, 0.5042, 0.0007], ["Si", 0.663, 0.8315, 0.9989], ["Si", 0.498, 0.9994, 0.9999], ["Si", 0.6672, 0.3392, 0.9999], ["Si", 0.8353, 0.6728, 0.9984], ["Si", 0.8329, 0.1689, 0.0075], ["C", 0.1682, 0.6688, 0.0143], ["C", 0.3332, 0.0022, 0.0134], ["C", 0.1671, 0.1677, 0.0143], ["C", 0.3302, 0.4989, 0.0131], ["C", 0.4999, 0.8339, 0.0138], ["C", 0.5, 0.3361, 0.0145], ["C", 0.668, 0.6699, 0.0142], ["C", 0.8309, 0.9995, 0.0138], ["C", 0.666, 0.1693, 0.0138], ["C", 0.8363, 0.5046, 0.0126], ["C", 0.0017, 0.836, 0.0138], ["C", 0.0016, 0.3361, 0.0125], ["Si", 0.1669, 0.6674, 0.0563], ["Si", 0.3326, 0.9998, 0.0562], ["Si", 0.1675, 0.1671, 0.0566], ["Si", 0.3325, 0.4995, 0.0561], ["Si", 0.4994, 0.8326, 0.0564], ["Si", 0.4998, 0.3341, 0.0567], ["Si", 0.6668, 0.667, 0.0565], ["Si", 0.8325, 0.9989, 0.0573], ["Si", 0.6659, 0.1671, 0.0573], ["Si", 0.8343, 0.5019, 0.0558], ["Si", 0.0008, 0.8335, 0.0563], ["Si", 0.0014, 0.3349, 0.0567], ["C", 0.1667, 0.5, 0.0706], ["C", 0.3333, 0.8333, 0.0706], ["C", 0.1667, 1.0, 0.0706], ["C", 0.3333, 0.3333, 0.0706], ["C", 0.5, 0.6667, 0.0706], ["C", 0.5, 0.1667, 0.0706], ["C", 0.6667, 0.5, 0.0706], ["C", 0.8333, 0.8333, 0.0706], ["C", 0.6667, 1.0, 0.0706], ["C", 0.8333, 0.3333, 0.0706], ["C", 0.0, 0.6667, 0.0706], ["C", 0.0, 0.1667, 0.0706], ["Si", 0.1667, 0.5, 0.1132], ["Si", 0.3333, 0.8333, 0.1132], ["Si", 0.1667, 1.0, 0.1132], ["Si", 0.3333, 0.3333, 0.1132], ["Si", 0.5, 0.6667, 0.1132], ["Si", 0.5, 0.1667, 0.1132], ["Si", 0.6667, 0.5, 0.1132], ["Si", 0.8333, 0.8333, 0.1132], ["Si", 0.6667, 1.0, 0.1132], ["Si", 0.8333, 0.3333, 0.1132], ["Si", 0.0, 0.6667, 0.1132], ["Si", 0.0, 0.1667, 0.1132], ["C", 0.1667, 0.6667, 0.1274], ["C", 0.3333, 0.0, 0.1274], ["C", 0.1667, 0.1667, 0.1274], ["C", 0.3333, 0.5, 0.1274], ["C", 0.5, 0.8333, 0.1274], ["C", 0.5, 0.3333, 0.1274], ["C", 0.6667, 0.6667, 0.1274], ["C", 0.8333, 0.0, 0.1274], ["C", 0.6667, 0.1667, 0.1274], ["C", 0.8333, 0.5, 0.1274], ["C", 0.0, 0.8333, 0.1274], ["C", 0.0, 0.3333, 0.1274], ["Si", 0.1667, 0.6667, 0.1698], ["Si", 0.3333, 0.0, 0.1698], ["Si", 0.1667, 0.1667, 0.1698], ["Si", 0.3333, 0.5, 0.1698], ["Si", 0.5, 0.8333, 0.1698], ["Si", 0.5, 0.3333, 0.1698], ["Si", 0.6667, 0.6667, 0.1698], ["Si", 0.8333, 0.0, 0.1698], ["Si", 0.6667, 0.1667, 0.1698], ["Si", 0.8333, 0.5, 0.1698], ["Si", 0.0, 0.8333, 0.1698], ["Si", 0.0, 0.3333, 0.1698], ["C", 1.0, 0.5, 0.1838], ["C", 0.1667, 0.8333, 0.1838], ["C", 0.0, 0.0, 0.1838], ["C", 0.1667, 0.3333, 0.1838], ["C", 0.3333, 0.6667, 0.1838], ["C", 0.3333, 0.1667, 0.1838], ["C", 0.5, 0.5, 0.1838], ["C", 0.6667, 0.8333, 0.1838], ["C", 0.5, 1.0, 0.1838], ["C", 0.6667, 0.3333, 0.1838], ["C", 0.8333, 0.6667, 0.1838], ["C", 0.8333, 0.1667, 0.1838], ["Si", 1.0, 0.5, 0.2264], ["Si", 0.1667, 0.8333, 0.2264], ["Si", 0.0, 0.0, 0.2264], ["Si", 0.1667, 0.3333, 0.2264], ["Si", 0.3333, 0.6667, 0.2264], ["Si", 0.3333, 0.1667, 0.2264], ["Si", 0.5, 0.5, 0.2264], ["Si", 0.6667, 0.8333, 0.2264], ["Si", 0.5, 1.0, 0.2264], ["Si", 0.6667, 0.3333, 0.2264], ["Si", 0.8333, 0.6667, 0.2264], ["Si", 0.8333, 0.1667, 0.2264], ["C", 0.1667, 0.6667, 0.2406], ["C", 0.3333, 0.0, 0.2406], ["C", 0.1667, 0.1667, 0.2406], ["C", 0.3333, 0.5, 0.2406], ["C", 0.5, 0.8333, 0.2406], ["C", 0.5, 0.3333, 0.2406], ["C", 0.6667, 0.6667, 0.2406], ["C", 0.8333, 0.0, 0.2406], ["C", 0.6667, 0.1667, 0.2406], ["C", 0.8333, 0.5, 0.2406], ["C", 0.0, 0.8333, 0.2406], ["C", 0.0, 0.3333, 0.2406], ["H", 0.1667, 0.6667, 0.2646], ["H", 0.3333, 0.0, 0.2646], ["H", 0.1667, 0.1667, 0.2646], ["H", 0.3333, 0.5, 0.2646], ["H", 0.5, 0.8333, 0.2646], ["H", 0.5, 0.3333, 0.2646], ["H", 0.6667, 0.6667, 0.2646], ["H", 0.8333, 0.0, 0.2646], ["H", 0.6667, 0.1667, 0.2646], ["H", 0.8333, 0.5, 0.2646], ["H", 0.0, 0.8333, 0.2646], ["H", 0.0, 0.3333, 0.2646], ["O", 0.4546, 0.7221, 0.7063], ["O", 0.1272, 0.4043, 0.8566], ["O", 0.2055, 0.4387, 0.7066], ["Hf", 0.3482, 0.7901, 0.6801], ["O", 0.847, 0.0125, 0.9034], ["O", 0.8247, 0.6675, 0.6539], ["O", 0.5727, 0.2426, 0.7232], ["O", 0.1691, 0.8225, 0.9622], ["O", 0.9706, 0.1654, 0.7067], ["O", 0.8141, 0.283, 0.859], ["O", 0.1359, 0.0425, 0.8389], ["Hf", 0.3038, 0.5845, 0.7411], ["O", 0.9083, 0.8215, 0.8026], ["O", 0.8928, 0.4461, 0.7073], ["Hf", 0.9999, 0.4907, 0.8604], ["O", 0.2882, 0.8639, 0.9054], ["Ca", 0.5996, 0.9075, 0.7407], ["Hf", 0.4086, 0.7535, 0.8673], ["O", 0.3461, 0.2004, 0.6553], ["O", 0.0597, 0.8661, 0.7115], ["O", 0.0473, 0.0968, 0.7731], ["O", 0.8425, 0.795, 0.8625], ["Hf", 0.8448, 0.607, 0.8051], ["O", 0.1548, 0.3025, 0.9613], ["Hf", 0.8161, 0.0127, 0.6791], ["Hf", 0.0105, 0.3608, 0.6859], ["O", 0.3016, 0.3651, 0.8208], ["O", 0.6199, 0.8795, 0.8507], ["O", 0.4627, 0.5934, 0.863], ["Hf", 0.8362, 0.8426, 0.9337], ["O", 0.0277, 0.5191, 0.9619], ["O", 0.2101, 0.7096, 0.8513], ["Hf", 0.2128, 0.7053, 0.8032], ["O", 0.0135, 0.5798, 0.8993], ["O", 0.6643, 0.6897, 0.9107], ["Hf", 0.6636, 0.5933, 0.8688], ["O", 0.2518, 0.2078, 0.7128], ["O", 0.0683, 0.747, 0.774], ["Hf", 0.7293, 0.0653, 0.8754], ["O", 0.5191, 0.0583, 0.8647], ["Ca", 0.2793, 0.9641, 0.8603], ["O", 0.7372, 0.4844, 0.7715], ["Hf", 0.305, 0.3771, 0.868], ["O", 0.6656, 0.8274, 0.9618], ["O", 0.0407, 0.94, 0.9136], ["O", 0.7583, 0.8562, 0.7094], ["Hf", 0.1195, 0.965, 0.796], ["O", 0.4658, 0.5812, 0.7605], ["O", 0.9743, 0.0009, 0.6542], ["Hf", 0.1617, 0.6729, 0.9306], ["O", 0.5324, 0.4749, 0.7067], ["O", 0.8609, 0.1986, 0.6529], ["Hf", 0.1625, 0.1486, 0.936], ["O", 0.6521, 0.3368, 0.964], ["O", 0.1612, 0.1985, 0.8924], ["Hf", 0.6255, 0.2828, 0.8734], ["O", 0.6478, 0.6362, 0.8183], ["O", 0.7775, 0.5062, 0.8469], ["O", 0.4777, 0.9726, 0.6518], ["O", 0.1664, 0.6799, 0.707], ["Hf", 0.4837, 0.0173, 0.9207], ["Hf", 0.0762, 0.0612, 0.7299], ["Hf", 0.7081, 0.4444, 0.7286], ["O", 0.3335, 0.1821, 0.9625], ["O", 0.0047, 0.5079, 0.6539], ["O", 0.4014, 0.7124, 0.8178], ["O", 0.8886, 0.0713, 0.8422], ["O", 0.1965, 0.5072, 0.7805], ["O", 0.3386, 0.6702, 0.9624], ["Hf", 0.2132, 0.8555, 0.7386], ["O", 0.2288, 0.0315, 0.756], ["Ca", 0.0686, 0.2784, 0.8074], ["Hf", 0.5329, 0.3693, 0.9339], ["O", 0.6717, 0.0627, 0.6984], ["O", 0.1572, 0.8063, 0.6544], ["Hf", 0.4702, 0.6472, 0.9304], ["O", 0.5059, 0.5134, 0.9638], ["O", 0.4908, 0.3595, 0.8591], ["O", 0.2993, 0.6186, 0.9052], ["O", 0.336, 0.7782, 0.7589], ["Hf", 0.754, 0.8761, 0.8185], ["Hf", 0.986, 0.6709, 0.6852], ["O", 0.9912, 0.0098, 0.9643], ["O", 0.6827, 0.4569, 0.9022], ["Hf", 0.6581, 0.6674, 0.6851], ["Hf", 0.5468, 0.1391, 0.6859], ["O", 0.3979, 0.4347, 0.9132], ["O", 0.8396, 0.6978, 0.9623], ["O", 0.1668, 0.3419, 0.6535], ["O", 0.6483, 0.3019, 0.6546], ["O", 0.3258, 0.6522, 0.6491], ["O", 0.7047, 0.9346, 0.7832], ["O", 0.5391, 0.8641, 0.9061], ["O", 0.6656, 0.8285, 0.6527], ["Hf", 0.4364, 0.5573, 0.8044], ["Hf", 0.9912, 0.0019, 0.8724], ["O", 0.5027, 0.0042, 0.964], ["O", 0.9998, 0.5538, 0.8159], ["O", 0.6853, 0.1742, 0.9084], ["O", 0.807, 0.6378, 0.7081], ["O", 0.2694, 0.9154, 0.8106], ["Hf", 0.3361, 0.3554, 0.6826], ["O", 0.3766, 0.9616, 0.7067], ["O", 0.4439, 0.186, 0.909], ["O", 0.501, 0.5175, 0.6522]]}, "structure_after_r2scan": {"lattice_angstrom": [[9.228, 5.328, 0.0], [-9.228, 5.328, 0.0], [0.0, 0.0, 44.482]], "sites_fractional": [["Si", 0.0016, 0.5017, 0.6162], ["Si", 0.1652, 0.8293, 0.6173], ["Si", 0.9974, 0.9993, 0.6176], ["Si", 0.1661, 0.3331, 0.6159], ["Si", 0.3308, 0.6609, 0.6131], ["Si", 0.334, 0.1719, 0.6181], ["Si", 0.5005, 0.5022, 0.6151], ["Si", 0.6656, 0.8318, 0.6152], ["Si", 0.4966, 0.9942, 0.6152], ["Si", 0.6627, 0.3273, 0.6183], ["Si", 0.8317, 0.6658, 0.6162], ["Si", 0.8377, 0.1721, 0.6157], ["C", 0.1655, 0.6662, 0.6011], ["C", 0.3312, 0.0009, 0.6037], ["C", 0.1652, 0.1654, 0.603], ["C", 0.3325, 0.4959, 0.6007], ["C", 0.4991, 0.8305, 0.6011], ["C", 0.5012, 0.3343, 0.6026], ["C", 0.6675, 0.6671, 0.6015], ["C", 0.8324, 0.0013, 0.6023], ["C", 0.6658, 0.1638, 0.6027], ["C", 0.8312, 0.4972, 0.6036], ["C", 0.9998, 0.8328, 0.6032], ["C", 0.002, 0.3365, 0.6017], ["Si", 0.1658, 0.6665, 0.5592], ["Si", 0.3323, 0.0003, 0.5602], ["Si", 0.1665, 0.1662, 0.5601], ["Si", 0.3329, 0.4985, 0.5589], ["Si", 0.5003, 0.8331, 0.559], ["Si", 0.5003, 0.3333, 0.56], ["Si", 0.6669, 0.6666, 0.5593], ["Si", 0.8331, 0.0003, 0.5597], ["Si", 0.6665, 0.1661, 0.5598], ["Si", 0.8325, 0.4991, 0.5602], ["Si", 0.0003, 0.8334, 0.5601], ["Si", 0.0006, 0.3341, 0.5594], ["C", 0.1667, 0.5, 0.5454], ["C", 0.3333, 0.8333, 0.5454], ["C", 0.1667, 1.0, 0.5454], ["C", 0.3333, 0.3333, 0.5454], ["C", 0.5, 0.6667, 0.5454], ["C", 0.5, 0.1667, 0.5454], ["C", 0.6667, 0.5, 0.5454], ["C", 0.8333, 0.8333, 0.5454], ["C", 0.6667, 1.0, 0.5454], ["C", 0.8333, 0.3333, 0.5454], ["C", 0.0, 0.6667, 0.5454], ["C", 0.0, 0.1667, 0.5454], ["Si", 0.1667, 0.5, 0.5029], ["Si", 0.3333, 0.8333, 0.5029], ["Si", 0.1667, 1.0, 0.5029], ["Si", 0.3333, 0.3333, 0.5029], ["Si", 0.5, 0.6667, 0.5029], ["Si", 0.5, 0.1667, 0.5029], ["Si", 0.6667, 0.5, 0.5029], ["Si", 0.8333, 0.8333, 0.5029], ["Si", 0.6667, 1.0, 0.5029], ["Si", 0.8333, 0.3333, 0.5029], ["Si", 0.0, 0.6667, 0.5029], ["Si", 0.0, 0.1667, 0.5029], ["C", 0.1667, 0.6667, 0.4887], ["C", 0.3333, 0.0, 0.4887], ["C", 0.1667, 0.1667, 0.4887], ["C", 0.3333, 0.5, 0.4887], ["C", 0.5, 0.8333, 0.4887], ["C", 0.5, 0.3333, 0.4887], ["C", 0.6667, 0.6667, 0.4887], ["C", 0.8333, 0.0, 0.4887], ["C", 0.6667, 0.1667, 0.4887], ["C", 0.8333, 0.5, 0.4887], ["C", 0.0, 0.8333, 0.4887], ["C", 0.0, 0.3333, 0.4887], ["Si", 0.1667, 0.6667, 0.4462], ["Si", 0.3333, 0.0, 0.4462], ["Si", 0.1667, 0.1667, 0.4462], ["Si", 0.3333, 0.5, 0.4462], ["Si", 0.5, 0.8333, 0.4462], ["Si", 0.5, 0.3333, 0.4462], ["Si", 0.6667, 0.6667, 0.4462], ["Si", 0.8333, 0.0, 0.4462], ["Si", 0.6667, 0.1667, 0.4462], ["Si", 0.8333, 0.5, 0.4462], ["Si", 0.0, 0.8333, 0.4462], ["Si", 0.0, 0.3333, 0.4462], ["C", 1.0, 0.5, 0.4322], ["C", 0.1667, 0.8333, 0.4322], ["C", 0.0, 0.0, 0.4322], ["C", 0.1667, 0.3333, 0.4322], ["C", 0.3333, 0.6667, 0.4322], ["C", 0.3333, 0.1667, 0.4322], ["C", 0.5, 0.5, 0.4322], ["C", 0.6667, 0.8333, 0.4322], ["C", 0.5, 1.0, 0.4322], ["C", 0.6667, 0.3333, 0.4322], ["C", 0.8333, 0.6667, 0.4322], ["C", 0.8333, 0.1667, 0.4322], ["Si", 1.0, 0.5, 0.3897], ["Si", 0.1667, 0.8333, 0.3897], ["Si", 0.0, 0.0, 0.3897], ["Si", 0.1667, 0.3333, 0.3897], ["Si", 0.3333, 0.6667, 0.3897], ["Si", 0.3333, 0.1667, 0.3897], ["Si", 0.5, 0.5, 0.3897], ["Si", 0.6667, 0.8333, 0.3897], ["Si", 0.5, 1.0, 0.3897], ["Si", 0.6667, 0.3333, 0.3897], ["Si", 0.8333, 0.6667, 0.3897], ["Si", 0.8333, 0.1667, 0.3897], ["C", 0.1667, 0.6667, 0.3755], ["C", 0.3333, 0.0, 0.3755], ["C", 0.1667, 0.1667, 0.3755], ["C", 0.3333, 0.5, 0.3755], ["C", 0.5, 0.8333, 0.3755], ["C", 0.5, 0.3333, 0.3755], ["C", 0.6667, 0.6667, 0.3755], ["C", 0.8333, 0.0, 0.3755], ["C", 0.6667, 0.1667, 0.3755], ["C", 0.8333, 0.5, 0.3755], ["C", 0.0, 0.8333, 0.3755], ["C", 0.0, 0.3333, 0.3755], ["H", 0.1667, 0.6667, 0.3514], ["H", 0.3333, 0.0, 0.3514], ["H", 0.1667, 0.1667, 0.3514], ["H", 0.3333, 0.5, 0.3514], ["H", 0.5, 0.8333, 0.3514], ["H", 0.5, 0.3333, 0.3514], ["H", 0.6667, 0.6667, 0.3514], ["H", 0.8333, 0.0, 0.3514], ["H", 0.6667, 0.1667, 0.3514], ["H", 0.8333, 0.5, 0.3514], ["H", 0.0, 0.8333, 0.3514], ["H", 0.0, 0.3333, 0.3514], ["Si", 0.0045, 0.5049, 0.9978], ["Si", 0.1676, 0.8307, 0.9981], ["Si", 0.0007, 0.0005, 0.0012], ["Si", 0.1655, 0.3284, 0.998], ["Si", 0.3326, 0.6662, 0.9995], ["Si", 0.3344, 0.168, 0.0], ["Si", 0.5013, 0.5019, 0.0007], ["Si", 0.6635, 0.8299, 0.9991], ["Si", 0.4985, 0.998, 0.0], ["Si", 0.6675, 0.337, 1.0], ["Si", 0.8353, 0.6704, 0.9987], ["Si", 0.8329, 0.1675, 0.0072], ["C", 0.1684, 0.6671, 0.0143], ["C", 0.3332, 0.0005, 0.0133], ["C", 0.167, 0.1662, 0.0143], ["C", 0.3307, 0.4977, 0.0131], ["C", 0.5, 0.8325, 0.0138], ["C", 0.4998, 0.3342, 0.0144], ["C", 0.6678, 0.6678, 0.0143], ["C", 0.8311, 0.9985, 0.0139], ["C", 0.6659, 0.1675, 0.0141], ["C", 0.8361, 0.5027, 0.0128], ["C", 0.0021, 0.8347, 0.0137], ["C", 0.0014, 0.3345, 0.0129], ["Si", 0.1669, 0.6671, 0.0562], ["Si", 0.3324, 0.9994, 0.056], ["Si", 0.1674, 0.1666, 0.0566], ["Si", 0.3325, 0.4991, 0.056], ["Si", 0.4993, 0.8322, 0.0563], ["Si", 0.4998, 0.3337, 0.0566], ["Si", 0.6667, 0.6666, 0.0564], ["Si", 0.8324, 0.9988, 0.0573], ["Si", 0.6661, 0.1668, 0.0572], ["Si", 0.8342, 0.5014, 0.0557], ["Si", 0.001, 0.8333, 0.0561], ["Si", 0.001, 0.3344, 0.0567], ["C", 0.1667, 0.5, 0.0706], ["C", 0.3333, 0.8333, 0.0706], ["C", 0.1667, 1.0, 0.0706], ["C", 0.3333, 0.3333, 0.0706], ["C", 0.5, 0.6667, 0.0706], ["C", 0.5, 0.1667, 0.0706], ["C", 0.6667, 0.5, 0.0706], ["C", 0.8333, 0.8333, 0.0706], ["C", 0.6667, 1.0, 0.0706], ["C", 0.8333, 0.3333, 0.0706], ["C", 0.0, 0.6667, 0.0706], ["C", 0.0, 0.1667, 0.0706], ["Si", 0.1667, 0.5, 0.1132], ["Si", 0.3333, 0.8333, 0.1132], ["Si", 0.1667, 1.0, 0.1132], ["Si", 0.3333, 0.3333, 0.1132], ["Si", 0.5, 0.6667, 0.1132], ["Si", 0.5, 0.1667, 0.1132], ["Si", 0.6667, 0.5, 0.1132], ["Si", 0.8333, 0.8333, 0.1132], ["Si", 0.6667, 1.0, 0.1132], ["Si", 0.8333, 0.3333, 0.1132], ["Si", 0.0, 0.6667, 0.1132], ["Si", 0.0, 0.1667, 0.1132], ["C", 0.1667, 0.6667, 0.1274], ["C", 0.3333, 0.0, 0.1274], ["C", 0.1667, 0.1667, 0.1274], ["C", 0.3333, 0.5, 0.1274], ["C", 0.5, 0.8333, 0.1274], ["C", 0.5, 0.3333, 0.1274], ["C", 0.6667, 0.6667, 0.1274], ["C", 0.8333, 0.0, 0.1274], ["C", 0.6667, 0.1667, 0.1274], ["C", 0.8333, 0.5, 0.1274], ["C", 0.0, 0.8333, 0.1274], ["C", 0.0, 0.3333, 0.1274], ["Si", 0.1667, 0.6667, 0.1698], ["Si", 0.3333, 0.0, 0.1698], ["Si", 0.1667, 0.1667, 0.1698], ["Si", 0.3333, 0.5, 0.1698], ["Si", 0.5, 0.8333, 0.1698], ["Si", 0.5, 0.3333, 0.1698], ["Si", 0.6667, 0.6667, 0.1698], ["Si", 0.8333, 0.0, 0.1698], ["Si", 0.6667, 0.1667, 0.1698], ["Si", 0.8333, 0.5, 0.1698], ["Si", 0.0, 0.8333, 0.1698], ["Si", 0.0, 0.3333, 0.1698], ["C", 1.0, 0.5, 0.1838], ["C", 0.1667, 0.8333, 0.1838], ["C", 0.0, 0.0, 0.1838], ["C", 0.1667, 0.3333, 0.1838], ["C", 0.3333, 0.6667, 0.1838], ["C", 0.3333, 0.1667, 0.1838], ["C", 0.5, 0.5, 0.1838], ["C", 0.6667, 0.8333, 0.1838], ["C", 0.5, 1.0, 0.1838], ["C", 0.6667, 0.3333, 0.1838], ["C", 0.8333, 0.6667, 0.1838], ["C", 0.8333, 0.1667, 0.1838], ["Si", 1.0, 0.5, 0.2264], ["Si", 0.1667, 0.8333, 0.2264], ["Si", 0.0, 0.0, 0.2264], ["Si", 0.1667, 0.3333, 0.2264], ["Si", 0.3333, 0.6667, 0.2264], ["Si", 0.3333, 0.1667, 0.2264], ["Si", 0.5, 0.5, 0.2264], ["Si", 0.6667, 0.8333, 0.2264], ["Si", 0.5, 1.0, 0.2264], ["Si", 0.6667, 0.3333, 0.2264], ["Si", 0.8333, 0.6667, 0.2264], ["Si", 0.8333, 0.1667, 0.2264], ["C", 0.1667, 0.6667, 0.2406], ["C", 0.3333, 0.0, 0.2406], ["C", 0.1667, 0.1667, 0.2406], ["C", 0.3333, 0.5, 0.2406], ["C", 0.5, 0.8333, 0.2406], ["C", 0.5, 0.3333, 0.2406], ["C", 0.6667, 0.6667, 0.2406], ["C", 0.8333, 0.0, 0.2406], ["C", 0.6667, 0.1667, 0.2406], ["C", 0.8333, 0.5, 0.2406], ["C", 0.0, 0.8333, 0.2406], ["C", 0.0, 0.3333, 0.2406], ["H", 0.1667, 0.6667, 0.2646], ["H", 0.3333, 0.0, 0.2646], ["H", 0.1667, 0.1667, 0.2646], ["H", 0.3333, 0.5, 0.2646], ["H", 0.5, 0.8333, 0.2646], ["H", 0.5, 0.3333, 0.2646], ["H", 0.6667, 0.6667, 0.2646], ["H", 0.8333, 0.0, 0.2646], ["H", 0.6667, 0.1667, 0.2646], ["H", 0.8333, 0.5, 0.2646], ["H", 0.0, 0.8333, 0.2646], ["H", 0.0, 0.3333, 0.2646], ["O", 0.4572, 0.7187, 0.7063], ["O", 0.1298, 0.3959, 0.8559], ["O", 0.2084, 0.436, 0.7064], ["Hf", 0.3519, 0.7884, 0.6798], ["O", 0.8447, 0.0007, 0.9031], ["O", 0.8273, 0.6654, 0.6536], ["O", 0.5816, 0.2402, 0.7236], ["O", 0.17, 0.8184, 0.962], ["O", 0.9802, 0.1615, 0.7063], ["O", 0.8176, 0.2737, 0.8588], ["O", 0.1374, 0.0317, 0.8394], ["Hf", 0.3083, 0.5805, 0.7407], ["O", 0.9108, 0.8105, 0.8038], ["O", 0.8973, 0.4435, 0.7073], ["Hf", 0.0039, 0.4828, 0.8602], ["O", 0.2916, 0.8534, 0.905], ["Ca", 0.6052, 0.9035, 0.7406], ["Hf", 0.407, 0.7403, 0.8677], ["O", 0.3429, 0.1989, 0.6548], ["O", 0.0679, 0.8668, 0.7117], ["O", 0.0502, 0.0882, 0.7735], ["O", 0.8428, 0.7815, 0.8633], ["Hf", 0.8434, 0.596, 0.806], ["O", 0.1541, 0.3013, 0.9616], ["Hf", 0.8233, 0.0086, 0.6792], ["Hf", 0.0143, 0.3565, 0.6853], ["O", 0.3031, 0.3541, 0.8205], ["O", 0.6194, 0.8657, 0.8513], ["O", 0.4613, 0.5806, 0.8649], ["Hf", 0.8342, 0.8359, 0.9342], ["O", 0.0274, 0.5135, 0.9622], ["O", 0.2088, 0.6993, 0.8513], ["Hf", 0.2143, 0.6969, 0.8031], ["O", 0.0134, 0.5696, 0.8993], ["O", 0.6626, 0.6767, 0.9118], ["Hf", 0.663, 0.5824, 0.8698], ["O", 0.2629, 0.2107, 0.7138], ["O", 0.0762, 0.7447, 0.7739], ["Hf", 0.7315, 0.0559, 0.8746], ["O", 0.5234, 0.0481, 0.8649], ["Ca", 0.2833, 0.9568, 0.8605], ["O", 0.743, 0.4805, 0.7713], ["Hf", 0.305, 0.3638, 0.8677], ["O", 0.6686, 0.826, 0.9622], ["O", 0.0407, 0.9335, 0.9142], ["O", 0.7617, 0.8513, 0.7092], ["Hf", 0.122, 0.9553, 0.7962], ["O", 0.4695, 0.5755, 0.76], ["O", 0.9788, 0.9979, 0.6538], ["Hf", 0.1605, 0.6649, 0.9306], ["O", 0.5388, 0.4711, 0.7061], ["O", 0.861, 0.1926, 0.6529], ["Hf", 0.1607, 0.1477, 0.9362], ["O", 0.6536, 0.3318, 0.9641], ["O", 0.157, 0.1894, 0.8922], ["Hf", 0.6302, 0.2751, 0.8738], ["O", 0.645, 0.625, 0.8191], ["O", 0.7761, 0.4939, 0.8472], ["O", 0.4823, 0.9722, 0.6521], ["O", 0.1706, 0.6789, 0.7069], ["Hf", 0.4874, 0.0063, 0.9208], ["Hf", 0.0872, 0.0602, 0.73], ["Hf", 0.7128, 0.4429, 0.7283], ["O", 0.3315, 0.179, 0.9624], ["O", 0.0061, 0.5047, 0.6538], ["O", 0.3997, 0.6981, 0.8186], ["O", 0.8891, 0.0585, 0.8422], ["O", 0.2017, 0.4995, 0.7803], ["O", 0.3396, 0.6665, 0.9624], ["Hf", 0.2206, 0.8534, 0.7385], ["O", 0.2368, 0.028, 0.7567], ["Ca", 0.0696, 0.2686, 0.8069], ["Hf", 0.5314, 0.3593, 0.9342], ["O", 0.6827, 0.0632, 0.699], ["O", 0.1596, 0.8047, 0.6543], ["Hf", 0.4668, 0.636, 0.9305], ["O", 0.505, 0.5071, 0.9639], ["O", 0.4901, 0.3463, 0.8595], ["O", 0.2944, 0.6048, 0.9057], ["O", 0.34, 0.772, 0.7593], ["Hf", 0.7534, 0.8623, 0.8189], ["Hf", 0.9899, 0.6672, 0.6849], ["O", 0.9907, 0.0079, 0.9642], ["O", 0.6829, 0.446, 0.9025], ["Hf", 0.6627, 0.6637, 0.6847], ["Hf", 0.5578, 0.1376, 0.6864], ["O", 0.3921, 0.4175, 0.9137], ["O", 0.8396, 0.692, 0.9625], ["O", 0.1671, 0.3395, 0.6533], ["O", 0.6493, 0.3001, 0.6547], ["O", 0.3264, 0.6499, 0.6491], ["O", 0.7015, 0.9195, 0.784], ["O", 0.5368, 0.8485, 0.9067], ["O", 0.669, 0.8276, 0.6526], ["Hf", 0.4348, 0.5458, 0.8036], ["Hf", 0.9917, 0.9897, 0.8727], ["O", 0.5046, 0.0014, 0.9641], ["O", 0.0005, 0.5448, 0.8156], ["O", 0.6888, 0.1625, 0.9083], ["O", 0.8132, 0.6364, 0.7079], ["O", 0.2721, 0.9067, 0.8113], ["Hf", 0.339, 0.3527, 0.6821], ["O", 0.3869, 0.9602, 0.7074], ["O", 0.4486, 0.1756, 0.9094], ["O", 0.5019, 0.5156, 0.6522]]}, "definitions": "The barrier for holes is the channel's valence edge less the insulator's, and that for electrons is the insulator's conduction edge less the channel's. By our own rule, the glass's valence edge passes over one filled level for every 20 anions, which in oxides usually puts it 0.2 to 0.7 eV under the highest, and with nitrogen can put it further. Its conduction edge passes over up to as many empty levels that are spread over fewer than ten atoms.", "run_times": ["r²SCAN and HSE06 on the channel's crystal (8 atoms): 8 s on 16 vCPUs (Intel Xeon).", "melt, quench and vibrations of the glass with PET-MAD, 6 runs (99 atoms): 1,165 to 2,119 s each on 4 vCPUs (AMD EPYC, Intel Xeon).", "r²SCAN relaxation of the glass in the DFT code, 6 runs (99 atoms): 106 to 568 s each on 16 vCPUs (AMD EPYC, Intel Xeon).", "levels of the glass in the DFT code, once with HSE06 and twice with dielectric-dependent PBE0, 6 runs (99 atoms): 459 to 1,024 s each on 16 vCPUs (AMD EPYC, Intel Xeon).", "melt and quench of the insulator on the channel with PET-MAD, 10 runs (273 atoms): 563 to 1,640 s each on 16 vCPUs (AMD EPYC, Intel Xeon).", "r²SCAN relaxation of the stack in the DFT code, 10 runs (369 atoms): 246 to 694 s each on 16 vCPUs (AMD EPYC, Intel Xeon)."]}